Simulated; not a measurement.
{"formula": "BaZrS3", "space_group": "Pnma", "property": "the gap, split-off energies, and Rashba and valley splittings of an insulator", "method": {"name": "a study of the band edges with spin–orbit coupling, starting from the crystal as relaxed in r²SCAN+rVV10", "program": "dft", "settings": {"functional": "r2SCAN"}, "run_in": "r²SCAN with spin–orbit coupling", "as_run": ["The DFT code calculated the crystal again in r²SCAN with spin–orbit coupling, self-consistently and with no atom moved."], "in_general": "The DFT code finds the band edges self-consistently with spin–orbit coupling, on the ground state's structure. A Rashba or other linear coefficient is half the slope at which the spins' branches part, from where time reversal joins them. In r²SCAN, split-off energies lie typically 5% under the measurements in Carrier and Wei (arXiv:cond-mat/0403409). One giant Rashba splitting matches Sakano's photoemission (arXiv:1205.3005). The gaps are too narrow. The DFT code gives the levels and spins. Our own scripts take their differences and slopes, and take the crystal field out of a split-off energy by Hopfield's model."}, "notes": ["The DFT code calculated the crystal again in r²SCAN with spin–orbit coupling, self-consistently and with no atom moved.", "The crystal has an inversion, which with time reversal keeps every level twofold, so no band's spins are split."], "caution": "Some of these results are doubtful; see the notes after them.", "values": {"band_gap_with_spin–orbit_coupling_in_r²SCAN_in_eV": 1.3, "split-off_energy_of_the_valence_edge_in_r²SCAN_in_eV": null, "spin_splitting_at_the_valence_edge_in_r²SCAN_in_meV": 0, "linear_coefficient_of_the_valence_edge's_spin_splitting_in_r²SCAN_in_eV_Å": 0, "share_of_Rashba's_pattern_in_the_valence_edge's_spins_in_r²SCAN_in_%": 0, "share_of_the_valence_edge's_spins_on_one_axis_in_r²SCAN_in_%": null, "overall_share_of_the_valence_edge's_spins_on_one_axis_in_r²SCAN_in_%": null, "split-off_energy_of_the_conduction_edge_in_r²SCAN_in_eV": null, "spin_splitting_at_the_conduction_edge_in_r²SCAN_in_meV": 0, "linear_coefficient_of_the_conduction_edge's_spin_splitting_in_r²SCAN_in_eV_Å": 0, "share_of_Rashba's_pattern_in_the_conduction_edge's_spins_in_r²SCAN_in_%": 0, "share_of_the_conduction_edge's_spins_on_one_axis_in_r²SCAN_in_%": null, "overall_share_of_the_conduction_edge's_spins_on_one_axis_in_r²SCAN_in_%": null, "valley_splitting_of_the_valence_edge_in_r²SCAN_in_meV": 0}, "structure": {"cell": {"a": 7.098, "b": 9.993, "c": 7.011}, "sites": [["Ba", "4c", 0.0467, 0.25, 0.4902], ["Zr", "4a", 0, 0, 0], ["S", "4c", 0.4951, 0.25, 0.5633], ["S", "8d", 0.2105, 0.533, 0.7105]], "relaxed_in": "r²SCAN+rVV10", "starting_structure": "a calculated one from the Materials Project"}, "notes_on_the_results": {"notes": ["Band gap with the coupling: 1.30 eV, direct, at Γ, against 1.34 eV without it.", "Without the coupling, the valence edge at Γ has three levels within 61 meV. With it, the second pair of levels there lies 34 meV lower than the first, and the third 159 meV lower. The closest fit to one threefold level has a split-off energy of 135 meV. That doesn't count as a value, since without the coupling another level lies only 61 meV beyond them, and may be among those pairs.", "Without the coupling, the conduction edge isn't a threefold level that lies clear of the other bands, so it gets no split-off energy."]}, "run_times": {"this_calculation": ["r²SCAN single point, 2 runs (20 atoms): 14 s (24 k-points) and 29 s (90 k-points) on 4 vCPUs (Intel Xeon 6975P-C).", "r²SCAN single point with band energies, 3 runs (20 atoms, 24 k-points): from 25 s (bands at 10 k-points) to 36 s (bands at 57 k-points) on 4 vCPUs, summing to 96 s.", "r²SCAN+SOC single point with band energies (20 atoms, 24 k-points, with a search for the band edges over many further k-points): 15 s on 16 vCPUs (AMD EPYC).", "Together these used 13 vCPU-minutes."]}}